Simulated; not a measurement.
{"formula": "HfNiRuGa", "space_group": "F-43m", "property": "magnetic ground state among collinear orders", "method": {"name": "r²SCAN", "program": "dft", "known_error": "On metals of V to Ni other than oxides and halides in our tests, it told rightly whether a magnet has a net moment or is an antiferromagnet in 82 of 96, made strong magnets' net moments 14% too large on average, and gave moments to 13 of 22 that have no magnetic order. Its competing phases and elements may have used any of our builds. Put on one zero, their energies agreed within 0.13 meV per atom in nine of ten, but about one magnetic run in fifty ended in another state."}, "notes": ["The moments are spins alone, and a site's is that within a sphere whose radius is about 0.4 of its atom's shortest bond.", "The values with spin–orbit coupling rest on a further run, with no atom moved and the spins started along c. All the others leave it out.", "Moments that are too large can reverse the polarisation's sign, as they do in iron.", "In our tests r²SCAN made most magnetic metals' net moments too large, a few by over half. A weak moment can be several times too large, and even a large one may not be real."], "caution": "Some of these results are doubtful; see the notes after them.", "values": {"magnetic_order": "ferromagnetic", "kind_of_order_is_decided_in_this_method": false, "net_moment_μB_per_formula_unit": 0.59, "magnetisation_T": 0.12, "site_moments_μB": {"Ni": 0.37, "Ru": 0.21}, "spin_polarisation_at_fermi_level_percent": -17, "with_spin_orbit": {"sizes_of_spin_moments_μB": {"Ni": 0.39, "Ru": 0.22}, "net_spin_moment_μB_per_formula_unit": 0.62}, "without_it_on_the_same_k_points": {"sizes_of_spin_moments_μB": {"Ni": 0.4, "Ru": 0.23}, "net_spin_moment_μB_per_formula_unit": 0.64}, "list_of_orders": [{"order": "parallel spins", "energy_meV_per_magnetic_atom": 0}, {"order": "no moments", "energy_meV_per_magnetic_atom": 4.0}, {"order": "spins opposed in 1/3 of the Ni–Ru pairs at 3.08 Å (0.2 μB on Ni and 0.1 μB on Ru)", "energy_meV_per_magnetic_atom": 4.4}]}, "structure": {"cell": {"a": 6.153}, "sites": [["Hf", "4a", 0, 0, 0], ["Ni", "4c", 0.25, 0.25, 0.25], ["Ru", "4d", 0.75, 0.75, 0.75], ["Ga", "4b", 0.5, 0.5, 0.5]], "relaxed_in": "r²SCAN", "starting_structure": "a calculated one from the Open Quantum Materials Database"}, "ground_state": {"method": "r²SCAN", "program": "dft", "energy_above_hull_meV_per_atom": 86}, "notes_on_the_results": {"notes": ["By their coarse meshes of k-points, the list's energies can be several meV off.", "The polarisation is averaged over about 0.1 eV, and is negative since it favours the minority spin.", "The magnetic order is undecided, since the lowest states are too close to rank with confidence. One of them has no moments, and the values are for another. DFT often gives a metal weak moments that the real one lacks, so this one's may not be real.", "This is the lowest state found from seven collinear starts. The list's distances and energies, per Ni or Ru atom, are from rougher runs with fewer k-points, on the structure relaxed from parallel spins. With the two compared states relaxed and with the full k-points, the best other state lies 3.9 meV per Ni or Ru atom higher."]}}